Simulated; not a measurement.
{"formula": "Cs2Rb2OCl2", "space_group": "I4/mmm", "property": "electric field gradients and quadrupole couplings", "method": {"name": "r²SCAN+rVV10", "program": "dft", "known_error": "In our tests on 74 crystals, 83 quadrupole couplings of various elements lay typically 10% from the measured ones, and within 25% four times in five, though small ones can be far off."}, "notes": ["The gradients are for atoms at rest. Vzz is the tensor's principal value of largest size. A coupling is the size of eQVzz/h, for the isotope's tabulated quadrupole moment Q (Stone, IAEA, INDC(NDS)-0833, 2021).", "The remaining notes are on the crystal's structure and ground state.", "The gap in r²SCAN+rVV10 is typically 20 to 30% too narrow, by our tests."], "structure": {"cell": {"a": 5.366, "c": 17.132}, "sites": [["Cs", "4e", 0, 0, 0.1591], ["Rb", "4c", 0, 0.5, 0], ["O", "2a", 0, 0, 0], ["Cl", "4e", 0, 0, 0.3693]], "relaxed_in": "r²SCAN+rVV10", "starting_structure": "a calculated one, made by putting other elements into a structure from the Materials Project or the Crystallography Open Database and relaxing it with the learned potential PET-OMat"}, "values": {"sites": {"Cs": {"Vzz_1e21_V_per_m2": -16.9, "asymmetry": 0.0, "isotope": "133Cs", "quadrupole_coupling_size_MHz": 1.4, "highest_NQR_line_MHz": 0.3}, "Rb": {"Vzz_1e21_V_per_m2": -19.3, "asymmetry": 0.24, "isotope": "87Rb", "quadrupole_coupling_size_MHz": 62.3, "highest_NQR_line_MHz": 31.4}, "O": {"Vzz_1e21_V_per_m2": 0.161, "asymmetry": 0.0, "isotope": "17O", "quadrupole_coupling_size_MHz": 0.1, "highest_NQR_line_MHz": 0.03}, "Cl": {"Vzz_1e21_V_per_m2": -1.33, "asymmetry": 0.0, "Vzz_axis": "along c (towards a neighbouring Cs)", "isotope": "35Cl", "quadrupole_coupling_size_MHz": 2.63, "highest_NQR_line_MHz": 1.31}}}, "ground_state": {"method": "r²SCAN+rVV10", "program": "dft", "energy_above_hull_meV_per_atom": 28, "magnetic_order": "none"}, "notes_on_the_results": {"notes": ["By Löwdin's projections, Cl's p orbital along the axis of Vzz holds 1.89 electrons, and the two across it 1.87 each on average. These counts move charge from anions to cations, so they compare only between sites with like neighbours, and to about 0.03 electron. In our tests an imbalance of under 0.2 electron followed the gradient poorly.", "The remaining notes are on the crystal's structure and ground state.", "Another structure of this formula, one from our own calculations in space group Pbam, lies 19 meV per atom below the crystal."]}, "run_times": {"this_property": ["r²SCAN+rVV10 single point with electric field gradients (7 atoms, 147 k-points): 8 s on 4 vCPUs (AMD EPYC).", "r²SCAN+rVV10 single point (7 atoms, 147 k-points): 17 s on 4 vCPUs (Intel Xeon).", "Together these used 1.7 vCPU-minutes."]}}